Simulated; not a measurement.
{"title": "On β-ZrF₄(100), one Zr atom takes 1 PEt₃", "sort": "ligand addition", "process": "A model of a step in thermal atomic layer etching. Materials and reagents are varied systematically, so this pair needn't be a known or workable etch.", "surface": "β-ZrF₄(100). The reacting atom is one of the top Zr atoms, chosen for its low coordination. It starts with 6 F as neighbours, of which 1 F is terminal.", "notation": "Each energy is that of its equation's right side less the left, so it's negative where energy is released. What isn't in square brackets is a gas. PEt₃ is triethylphosphine.", "series": [{"series": "On fluorides and fluorinated surfaces, a metal atom takes 1 PEt₃", "what_changes": "the surface", "here": "β-ZrF₄(100)"}, {"series": "On β-ZrF₄(100), one Zr atom takes 1 of a neutral base", "what_changes": "the ligand", "here": "PEt₃"}, {"series": "On β-ZrF₄(100), one Zr atom takes one PEt₃ after another", "what_changes": "their number", "here": 1}], "method": {"slab": "The slab was cut from the crystal, at r²SCAN+rVV10's lattice, as a stoichiometric and nonpolar one whose ending the learned potential PET-MAD chose. Both its sides were relaxed in r²SCAN+rVV10 before its lowest atoms were held. For this record DFT relaxed all but the 54 held atoms of the slab's 160 (Zr₃₂F₁₂₈), in a periodic cell of 12.59 by 12.59 Å at 75° (1.54 nm²) that is 32.5 Å high.", "dft": "Plane-wave PAW DFT in our DFT code, with a cutoff of 570 eV (around which the plane waves fade out), the Γ point alone, Gaussian smearing of 0.02 eV and a dipole correction. Each gas is one molecule in a box, at the same cutoff. Structures were converged on r²SCAN+rVV10's own forces, to 0.03 eV/Å unless a doubt says otherwise, by our optimiser, in which a learned potential only chooses the next point. Each energy is then a single point with a search for lower electronic states, magnetic ones included. The values in HSE06-D3(BJ), rev-vdW-DF2, RPBE and ωB97M-V are such single points on r²SCAN+rVV10's structures, and not those methods' own minima or saddles. RPBE has no dispersion term, so can put a state that dispersion binds, as it does a large adsorbed molecule, far too high.", "search": "Each changed surface was searched with the potential PET-MAD-S 1.6, learned from r²SCAN without spin, with D3(BJ) added, in 144 to 480 relaxations from random starts, short hot dynamics, ligands placed anew and hops of anions. Only forms in which every ligand is whole and bonded to the reacting atom, and no other metal atom has moved by over 1.6 Å, were counted. Those counts include a deeper search, from new starts and with more moves of anions, for the surface without its Zr atom and 4 F. The vacancy was also searched without the limit on moves, which gained 0.1 eV at most. Molecules' shapes and spins were searched with the learned potential OrbMol-v2. DFT relaxed the lowest one or few of each, and its own lowest is given. A lower form may exist.", "crystal": "The bulk crystal is ZrF₄ in the space group C2/c, relaxed in r²SCAN+rVV10, with a 3×3×4 mesh of k-points."}, "known_errors": ["This sort of step hasn't been checked against measurements on surfaces.", "A search with twice the effort and another seed led DFT to a form of one of the changed surfaces over 0.1 eV lower in 11 of 46 repeated cases (by up to 1.33 eV). Those repeats were made without any deeper search. On halides, slabs with 1.5 to 2.1 times the atoms changed 12 cases' energies by 0.076 eV on average (2.1% of their mean size), and by at most 0.22. VASP, on the same structures and where it found the same total moments, changed 26 cases' energies by 0.035 eV on average (1.3% of their mean size), and by at most 0.18. A finer k-mesh changed 24 cases' energies by 0.007 eV on average (0.2% of their mean size), and by at most 0.08.", "With two or more ligands on the atom, one search alone can miss a far lower form. ", "Molecules and crystals passed our check of the changes between like cases, against measured or tabulated enthalpies, which include the vibrations that these energies lack. r²SCAN+rVV10's mean errors, with their shares of the enthalpies' mean size, were 0.17 eV (5%) for 19 sublimations of halides, 0.10 eV (9%) for 13 gaseous dimers and adducts, 0.31 eV (33%) for 9 gas reactions that each exchange two to four F for Cl (half of it from InF₃ alone) and 0.33 eV (35%) for 4 reactions that form gaseous acetylacetonates. In the first two groups its values mostly lie above the enthalpies. On r²SCAN+rVV10's structures the four shares were 4, 8, 50 and 52% in HSE06-D3(BJ); 11, 10, 39 and 46% in rev-vdW-DF2; 43, 42, 41 and 53% in RPBE; 4, 5, 35 and 24% in ωB97M-V.", "Energies are electronic ones, extrapolated to no smearing, with no zero-point, thermal or entropy terms and no spin–orbit coupling. They hold for this slab and coverage, and the slab's size wasn't varied for this case.", "These are differences between minima. No barrier was calculated, nor any decomposition of the ligands, and each gas is the one written molecule, though some would condense or form larger ones."], "values": [{"quantity": "energy to take up the last ligand", "definition": "[the starting surface] + PEt₃ → [the surface with 1 PEt₃ on its Zr atom]", "eV": {"r²SCAN+rVV10": -1.9, "HSE06-D3(BJ)": -1.89, "rev-vdW-DF2": -1.58, "RPBE": -0.28, "ωB97M-V": -1.83}, "agreement": "The 4 methods with dispersion agree on the sign, and span 0.32 eV, or 17% of r²SCAN+rVV10's value. RPBE, without dispersion, has the same sign as r²SCAN+rVV10."}, {"quantity": "energy for the atom to leave with its ligands", "definition": "[the surface with 1 PEt₃ on its Zr atom] → [the surface without its Zr atom and 4 F] + ZrF₄(PEt₃)", "eV": {"r²SCAN+rVV10": 4.36, "HSE06-D3(BJ)": 4.01, "rev-vdW-DF2": 3.3, "RPBE": 0.43, "ωB97M-V": 4.39}, "agreement": "The 4 methods with dispersion agree on the sign, and span 1.09 eV, or 25% of r²SCAN+rVV10's value. RPBE, without dispersion, has the same sign as r²SCAN+rVV10."}, {"quantity": "energy for the atom to leave as its plain halide", "definition": "[the starting surface] → [the surface without its Zr atom and 4 F] + ZrF₄", "eV": {"r²SCAN+rVV10": 3.45, "HSE06-D3(BJ)": 3.1, "rev-vdW-DF2": 2.56, "RPBE": 0.65, "ωB97M-V": 3.49}, "agreement": "The 4 methods with dispersion agree on the sign, and span 0.93 eV, or 27% of r²SCAN+rVV10's value. RPBE, without dispersion, has the same sign as r²SCAN+rVV10."}, {"quantity": "energy of the whole removal from this site", "definition": "[the starting surface] + PEt₃ → [the surface without its Zr atom and 4 F] + ZrF₄(PEt₃)", "eV": {"r²SCAN+rVV10": 2.46, "HSE06-D3(BJ)": 2.12, "rev-vdW-DF2": 1.72, "RPBE": 0.14, "ωB97M-V": 2.55}, "agreement": "The 4 methods with dispersion agree on the sign, and span 0.83 eV, or 34% of r²SCAN+rVV10's value. RPBE, without dispersion, has the same sign as r²SCAN+rVV10."}, {"quantity": "energy of the whole removal from the bulk crystal", "definition": "[one Zr atom's share of the bulk crystal] + PEt₃ → ZrF₄(PEt₃)", "eV": {"r²SCAN+rVV10": 1.6, "HSE06-D3(BJ)": 1.31, "rev-vdW-DF2": 1.04, "RPBE": -0.13, "ωB97M-V": 1.68}, "agreement": "The 4 methods with dispersion agree on the sign, and span 0.64 eV, or 40% of r²SCAN+rVV10's value. RPBE, without dispersion, has the opposite sign to r²SCAN+rVV10."}], "states": {"about": "All of these are r²SCAN+rVV10's, unless a key names another method. An atom's number is its place in the cell, and a bonded neighbour is any atom within about 1.3 times the sum of the covalent radii. A slab's gap and edges are those of the whole thin slab at its k-points, surface states and underside included, so they aren't the material's own. Where a molecule has no bound empty level, its LUMO is a state of its box. The dipole is the whole cell's, and is positive where its positive end is on top. Numbers differ from state to state. Positions are those of the reacting atom, its ligands and their bonded neighbours, or of the atoms around a vacancy, with the vacuum along +z.", "each": [{"state": "the starting surface", "formula": "Zr₃₂F₁₂₈", "bonded_neighbours_Å": {"Zr25": "F143 1.87, F133 2.02, F110 2.03, F119 2.04, F124 2.05, F116 2.12"}, "bonds_that_tie_it_to_the_surface_Å": {"Zr25": [2.02, 2.03, 2.04, 2.05, 2.12]}, "bader_charges_e": {"Zr25": 2.88}, "gap_eV": {"r²SCAN+rVV10": 5.56, "HSE06-D3(BJ)": 7.06}, "band_edges_from_the_vacuum_eV": {"r²SCAN+rVV10": {"highest_filled": -10.82, "lowest_empty": -5.26}, "HSE06-D3(BJ)": {"highest_filled": -11.98, "lowest_empty": -4.92}}, "dipole_e_Å": 0.01, "positions_Å": "Zr25 15.18 11.83 17.91; F110 17.09 11.22 18.23; F116 15.98 12.85 16.23; F119 13.26 11.81 17.20; F124 15.23 10.32 16.52; F133 14.82 13.74 18.44; F143 14.66 11.03 19.52"}, {"state": "the surface with 1 PEt₃ on its Zr atom", "formula": "Zr₃₂PC₆H₁₅F₁₂₈", "other_starts_relaxed_by_dft_lie_higher_by_eV": [0.08, 0.24], "bonded_neighbours_Å": {"Zr25": "F143 1.90, F119 2.08, F110 2.08, F133 2.09, F124 2.13, F116 2.15, P161 2.75"}, "bonds_that_tie_it_to_the_surface_Å": {"Zr25": [2.08, 2.08, 2.09, 2.13, 2.15]}, "ligands'_bonds_to_metal_atoms_Å": ["PEt₃: P161–Zr25 2.75"], "rise_from_its_starting_place_Å": 0.07, "bader_charges_e": {"Zr25": 2.77, "P161": 1.58, "sum over the ligands": 0.29}, "gap_eV": {"r²SCAN+rVV10": 2.94, "HSE06-D3(BJ)": 3.88}, "band_edges_from_the_vacuum_eV": {"r²SCAN+rVV10": {"highest_filled": -6.97, "lowest_empty": -4.03}, "HSE06-D3(BJ)": {"highest_filled": -7.56, "lowest_empty": -3.68}}, "dipole_e_Å": 1.05, "positions_Å": "Zr25 15.14 11.80 17.98; F110 17.09 11.10 18.16; F116 16.03 12.90 16.36; F119 13.26 11.88 17.11; F124 15.29 10.40 16.38; F133 14.54 13.76 18.35; F143 14.36 10.32 18.90; P161 15.93 12.33 20.56; C162 14.73 13.30 21.54; C163 13.26 12.92 21.29; C164 16.33 10.82 21.50; C165 15.13 10.03 22.03; C166 17.49 13.28 20.63; C167 17.50 14.53 19.75; H168 15.00 13.18 22.60; H169 14.89 14.34 21.29; H170 13.07 11.86 21.46; H171 12.61 13.50 21.96; H172 12.96 13.15 20.27; H173 16.94 10.19 20.84; H174 16.98 11.12 22.33; H175 14.56 10.60 22.75; H176 14.47 9.73 21.22; H177 15.49 9.12 22.53; H178 17.67 13.54 21.68; H179 18.29 12.59 20.34; H180 16.71 15.23 20.02; H181 17.38 14.26 18.70; H182 18.46 15.04 19.84"}, {"state": "PEt₃", "formula": "PC₆H₁₅", "other_starts_relaxed_by_dft_lie_higher_by_eV": [0.1], "bader_charges_e": {"P1": 1.51}}, {"state": "the surface without its Zr atom and 4 F", "formula": "Zr₃₁F₁₂₄", "other_starts_relaxed_by_dft_lie_higher_by_eV": [0.0, 0.06, 0.11, 0.2], "bonded_neighbours_Å": {"F121": "Zr27 1.91", "F129": "Zr24 1.89", "F109": "Zr21 1.89", "Zr24": "F139 1.89, F129 1.89, F114 2.02, F115 2.12, F140 2.15, F120 2.17", "Zr21": "F109 1.89, F137 1.89, F138 2.05, F110 2.08, F112 2.13, F124 2.15", "Zr23": "F144 1.86, F111 2.04, F113 2.07, F116 2.07, F132 2.08, F123 2.09", "Zr26": "F89 2.03, F69 2.04, F120 2.05, F91 2.05, F67 2.09, F131 2.10, F128 2.11", "F116": "Zr23 2.07, Zr7 2.21"}, "gap_eV": {"r²SCAN+rVV10": 5.34, "HSE06-D3(BJ)": 6.87}, "dipole_e_Å": -0.05, "positions_Å": "Zr21 18.72 9.60 18.00; Zr23 11.12 11.19 16.97; Zr24 13.94 15.61 17.89; Zr26 16.74 14.57 15.05; F109 17.22 10.01 19.06; F116 12.07 10.85 15.17; F121 15.20 10.43 16.27; F129 13.27 13.93 18.42"}, {"state": "ZrF₄(PEt₃)", "formula": "ZrPC₆H₁₅F₄", "other_starts_relaxed_by_dft_lie_higher_by_eV": [0.09], "bonded_neighbours_Å": {"Zr1": "F2 1.92, F4 1.92, F5 1.92, F3 1.92, P6 2.88"}, "bader_charges_e": {"Zr1": 2.72, "F2": -0.71, "F3": -0.72, "F4": -0.72, "F5": -0.72, "P6": 1.56}, "homo_lumo_gap_eV": {"r²SCAN+rVV10": 5.12, "HSE06-D3(BJ)": 6.07}, "positions_Å": "Zr1 7.63 7.58 11.26; F2 6.28 6.58 12.20; F3 8.20 6.24 10.01; F4 6.55 9.01 10.57; F5 8.81 7.98 12.72; P6 9.65 9.05 9.84; C7 9.77 8.58 8.07; C8 8.47 8.85 7.31; C9 9.39 10.87 9.83; C10 10.35 11.70 8.99; C11 11.35 8.83 10.47; C12 11.72 7.36 10.64; H13 9.99 7.51 8.06; H14 10.62 9.09 7.61; H15 8.55 8.50 6.28; H16 7.63 8.33 7.77; H17 8.24 9.91 7.28; H18 8.35 11.02 9.51; H19 9.42 11.17 10.88; H20 11.39 11.57 9.32; H21 10.11 12.76 9.07; H22 10.31 11.43 7.94; H23 12.06 9.34 9.80; H24 11.39 9.34 11.44; H25 11.05 6.87 11.35; H26 11.68 6.82 9.70; H27 12.74 7.26 11.03"}, {"state": "ZrF₄", "formula": "ZrF₄", "bonded_neighbours_Å": {"Zr1": "F5 1.90, F3 1.90, F2 1.90, F4 1.90"}, "bader_charges_e": {"Zr1": 2.75, "F5": -0.69}}]}, "run_times": ["r²SCAN+rVV10 relaxation in our DFT code, with the learned potential PET-MAD choosing the steps, 14 runs (155 to 182 atoms): 52 to 401 s each on 16 vCPUs (AMD EPYC, Intel Xeon).", "r²SCAN+rVV10 single point in our DFT code, with a search for lower electronic states, 14 runs (155 to 182 atoms): 105 to 382 s each on 16 vCPUs (AMD EPYC, AMD EPYC 9755).", "search for low forms with the learned potential PET-MAD and D3(BJ), 3 runs (155 to 182 atoms): 2,360 to 3,396 s each on 16 vCPUs (AMD EPYC, Intel Xeon).", "search for low forms with the learned potential PET-MAD and D3(BJ), 3 runs (155 to 160 atoms): 2,904 to 3,748 s each on 32 vCPUs (AMD EPYC).", "rev-vdW-DF2 single point in our DFT code, with a search for lower electronic states, 4 runs (155 to 182 atoms): 51 to 176 s each on 16 vCPUs (AMD EPYC, AMD EPYC 9755).", "RPBE single point in our DFT code, with a search for lower electronic states, 4 runs (155 to 182 atoms): 42 to 78 s each on 16 vCPUs (AMD EPYC).", "HSE06-D3(BJ) single point in our DFT code, with a search for lower electronic states, 2 runs (155 to 160 atoms): 21 to 23 s each on one H200.", "ωB97M-V single point in our DFT code, with a search for lower electronic states (160 atoms): 59 s on one H200.", "HSE06-D3(BJ) single point in our DFT code, with a search for lower electronic states, 2 runs (155 to 182 atoms): 22 to 28 s each on one H100.", "ωB97M-V single point in our DFT code, with a search for lower electronic states, 3 runs (155 to 182 atoms): 62 to 67 s each on one H100.", "search for a molecule's low forms with the learned potential OrbMol-v2, 3 runs (5 to 27 atoms): 13 to 139 s each on 8 vCPUs (AMD EPYC, Intel Xeon).", "r²SCAN+rVV10 relaxation of a molecule in our DFT code, with the learned potential OrbMol-v2 choosing the steps, 5 runs (5 to 27 atoms): 17 to 107 s each on 16 vCPUs (AMD EPYC, Intel Xeon).", "r²SCAN+rVV10 single point of a molecule in our DFT code, with a search for lower electronic states, 3 runs (5 to 22 atoms): 44 to 63 s each on 8 vCPUs (AMD EPYC).", "rev-vdW-DF2 single point of a molecule in our DFT code, with a search for lower electronic states, 2 runs (5 to 22 atoms): 20 to 40 s each on 8 vCPUs (AMD EPYC).", "RPBE single point of a molecule in our DFT code, with a search for lower electronic states, 2 runs (5 to 22 atoms): 12 to 18 s each on 8 vCPUs (AMD EPYC).", "HSE06-D3(BJ) single point of a molecule in our DFT code, with a search for lower electronic states, 2 runs (5 to 22 atoms): 12 to 15 s each on one H200.", "ωB97M-V single point of a molecule in our DFT code, with a search for lower electronic states, 2 runs (5 to 22 atoms): 14 to 21 s each on one H200.", "r²SCAN+rVV10 single point of a molecule in our DFT code, with a search for lower electronic states, 2 runs (27 atoms): 123 to 133 s each on 16 vCPUs (AMD EPYC 9755, Intel Xeon).", "rev-vdW-DF2 single point of a molecule in our DFT code, with a search for lower electronic states (27 atoms): 50 s on 16 vCPUs (AMD EPYC).", "RPBE single point of a molecule in our DFT code, with a search for lower electronic states (27 atoms): 32 s on 16 vCPUs (AMD EPYC 9755).", "HSE06-D3(BJ) single point of a molecule in our DFT code, with a search for lower electronic states (27 atoms): 13 s on one H100.", "ωB97M-V single point of a molecule in our DFT code, with a search for lower electronic states (27 atoms): 24 s on one H100.", "r²SCAN+rVV10 single point of the bulk crystal in our DFT code, with a search for lower electronic states (30 atoms): 18 s on 16 vCPUs (AMD EPYC).", "rev-vdW-DF2 single point of the bulk crystal in our DFT code, with a search for lower electronic states (30 atoms): 11 s on 16 vCPUs (AMD EPYC).", "RPBE single point of the bulk crystal in our DFT code, with a search for lower electronic states (30 atoms): 10 s on 16 vCPUs (AMD EPYC).", "HSE06-D3(BJ) single point of the bulk crystal in our DFT code, with a search for lower electronic states (30 atoms): 23 s on one H200.", "ωB97M-V single point of the bulk crystal in our DFT code, with a search for lower electronic states (30 atoms): 36 s on one H200."]}